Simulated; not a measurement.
{"material": "amorphous Si₇₉Y₈Sr₇Al₆ oxide", "family": "silicate, aluminate and oxynitride glasses", "design": {"Al": 6, "Mg": 0, "Sr": 7, "La": 0, "Y": 8, "Sc": 0, "Ta": 0, "Ti": 0, "nitrogen": 0}, "nominal_atomic_percent": {"Si": 27.62, "Y": 2.8, "Sr": 2.45, "Al": 2.1, "O": 65.03}, "method": "A learned potential (a NEP fitted to r²SCAN) cooled 16 melts of about 400 atoms from 4006 K at 7 K/ps in LAMMPS. Anions were kept from pairing in the melts, and any percentage of N in the name is of the anions. The densities and neighbours are the potential's, at 300 K, over the 16 that stayed amorphous. The mean coordination counts the anions around a cation, which lie within 2.4 Å of Al, 2.1 Å of Si, 3.3 Å of Sr and 3 Å of Y. The neighbours are counted in the same way. The rest are means over small cells, which the potential quenched faster. r²SCAN in the DFT code relaxed the atoms without spin, in a cell whose volume the potential had set, and HSE06 was run on the result. A gap lies between a cell's highest filled and lowest empty levels at Γ, so tail and defect states count. The formation energy is from the elements' crystals and O₂ and N₂ molecules, with no correction. The quench is many orders of magnitude faster than any real melt's, and the glass has no hydrogen or pores, so a deposited film may be denser or lighter. This composition may crystallise or unmix when it is really melted.", "check_against_measurements": {"summary": "This method's density was compared with 56 measurements on bulk silicate, aluminate and oxynitride glasses, of which 23 were new after the potential's last refit. It was 4% low on average and 11% low at worst, in the only glass with Ta, and a change between two glasses was off by 3.7% (root mean square). Only one glass had Ti, and every one with nitrogen also had Mg, Sr, Sc, Y or La. The number density is the same quantity over the known mean mass, so it has the same errors. No deposited film was compared, and nor was any gap, formation energy or coordination number.", "properties": {"density": {"bar": "met", "least_change_taken_as_resolved": "8%"}, "number density": {"bar": "met", "least_change_taken_as_resolved": "8%"}}}, "density_g_per_cm3": {"mean": 2.621, "standard_error": 0.009}, "atoms_per_nm3": {"mean": 67.594, "standard_error": 0.229}, "mean_coordination": {"mean": 4.367, "standard_error": 0.005}, "formation_energy_ev_per_atom": {"mean": -3.007, "standard_error": 0.008}, "r2scan_gap_ev": {"mean": 4.542, "standard_error": 0.14}, "hse06_gap_ev": {"mean": 5.613, "standard_error": 0.136}, "each_glass_density_g_per_cm3": [2.62, 2.599, 2.625, 2.581, 2.663, 2.582, 2.641, 2.641, 2.566, 2.676, 2.608, 2.636, 2.642, 2.643, 2.653, 2.566], "neighbours": {"Al": {"O": {"number": 4.015, "distance_angstrom": 1.758}}, "Si": {"O": {"number": 4.004, "distance_angstrom": 1.628}}, "Sr": {"O": {"number": 7.006, "distance_angstrom": 2.721}}, "Y": {"O": {"number": 5.922, "distance_angstrom": 2.339}}}, "small_cells": {"asked": 6, "relaxed": 6, "with_hse06": 6, "whose_relaxation_ended_early": 0, "with_crystalline_order": 0}, "run_times": ["a learned potential's quench at 7 K/ps in LAMMPS, 4 melts to a run, 4 runs (398 to 401 atoms): 3,019 to 4,697 s each on 4 vCPUs (AMD EPYC, Intel Xeon).", "a learned potential's quench of 6 small cells in LAMMPS (80 atoms): 250 s on 4 vCPUs (AMD EPYC).", "r²SCAN relaxation, 6 runs (80 atoms): 31 to 130 s each on 16 vCPUs (AMD EPYC, Intel Xeon).", "r²SCAN single point, 6 runs (80 atoms): 6 to 15 s each on 16 vCPUs (AMD EPYC, Intel Xeon).", "HSE06 single point, 6 runs (80 atoms): 18 to 25 s each on 16 vCPUs (AMD EPYC, Intel Xeon)."]}